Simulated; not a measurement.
{"formula": "LuTiGe", "space_group": "P4/nmm", "property": "plasma frequency and Fermi velocity", "method": {"name": "r²SCAN", "program": "The DFT code and BoltzTraP2 26.3.1", "known_error": "In our tests on 28 metals, its plasma frequencies missed the measured ones by 13% in the median and were mostly too high, most of all in the magnets Fe and FeSn, at 1.7 and 2.6 times the measured."}, "notes": ["BoltzTraP2 interpolated the bands from 405 irreducible k-points. The sums over the Fermi surface are at 300 K, without spin–orbit coupling. The plasma frequency is Drude's, unscreened. All electrons are taken to have one mean free path λ, which isn't calculated. Correlations that make electrons heavier are left out.", "These are the figures of the magnetic order that is given, and can change much with that order.", "The remaining notes are on the crystal's structure and ground state.", "r²SCAN can give a metal moments that are too large, or that the real one lacks, and can choose the wrong order."], "caution": "The crystal's structure or ground state is in some doubt; see the notes after the results.", "structure": {"origin_choice": 2, "cell": {"a": 3.986, "c": 7.513}, "sites": [["Lu", "2c", 0.25, 0.25, 0.3471], ["Ti", "2a", 0.75, 0.25, 0], ["Ge", "2c", 0.25, 0.25, 0.7483]], "relaxed_in": "r²SCAN", "starting_structure": "a calculated one from the Materials Project"}, "values": {"plasma_frequency_eV": 2.85, "rms_fermi_velocity_1e5_m_per_s": 3.9, "resistivity_times_mean_free_path_1e-16_ohm_m2": 25.2, "lowest_plasma_frequency_eV": 1.62, "highest_plasma_frequency_eV": 3.3, "resistivity_times_mean_free_path_along_best_axis_1e-16_ohm_m2": 19.4, "resistivity_times_mean_free_path_along_worst_axis_1e-16_ohm_m2": 62.3, "spin_polarisation_of_current_percent": -7}, "ground_state": {"method": "r²SCAN", "program": "dft", "energy_above_hull_meV_per_atom": 0, "magnetic_order": "ferromagnetic"}, "notes_on_the_results": {"notes": ["The plasma frequency is 3.30 eV in the ab plane and 1.62 along c, with a root mean square of 2.85.", "The resistivity times λ is 19.4 × 10⁻¹⁶ Ω m² in the ab plane and 62.3 along c, with a harmonic mean of 25.2.", "The mean plasma frequency is 1.94 eV for the majority spin and 2.09 eV for the minority spin, which add in squares. In these sums the two spins have 0.13 and 0.27 states per eV and atom, with root-mean-square velocities of 4.64 and 3.49 × 10⁵ m/s. With one relaxation time, the current's spin polarisation is 7%, in favour of the minority spin.", "The remaining notes are on the crystal's structure and ground state.", "Learned potentials relaxed some other structures of this formula and put them higher, and DFT didn't calculate them, so one may still be lower."]}, "run_times": {"this_property": ["r²SCAN single point with band energies, 5 runs (6 atoms, 1,024 k-points, spin-polarised): from 15 s (bands at 72 k-points) to 32 s (bands at 175 k-points) on 16 vCPUs (AMD EPYC), summing to 2.1 min.", "BoltzTraP2, band interpolation and Boltzmann transport, 3 runs (6 atoms, 11 bands): from 5 s (405 irreducible k-points) to 6 s (175 irreducible k-points) on 4 vCPUs (AMD EPYC), summing to 17 s.", "Together these used 34 vCPU-minutes."]}}